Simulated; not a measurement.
{"property": "adsorption energy", "adsorbate": "HfCl4", "adsorbate_name": "hafnium tetrachloride", "adsorbate_formula": "Cl4Hf", "surface": "bare α-MoO₃(010)", "series": ["Adsorption of compounds of Hf on bare α-MoO₃(010), changing the ligands", "Adsorption of the compounds MCl4 on bare α-MoO₃(010), changing the central atom M", "Adsorption of HfCl4 on bare oxides, changing the oxide"], "definition": "The energy of the slab with one adsorbate, less those of the relaxed clean slab and the free adsorbate, so that a negative one means binding. It has no zero-point, thermal or spin–orbit term.", "method": "Plane-wave PAW DFT, with a dipole correction and Gaussian smearing of 0.01 eV, extrapolated to none. r²SCAN+rVV10 relaxed the slabs at a cutoff of 570 eV with a shifted 2×2 mesh. rev-vdW-DF2, RPBE-D3, HSE06-D3 and ωB97M-V are self-consistent single points on those structures, at 510 eV (570 for ωB97M-V). D3 is the dftd3 library's, with zero damping for RPBE and Becke–Johnson damping for HSE06. The free adsorbate is in a box, at Γ. The DFT code's cutoffs are the middle of a smooth edge, and its single points have its search for lower electronic states. The slab's runs have no spin, and that with the adsorbate was tested for a magnetic state.", "slab": "The slab was cut from the bulk crystal, with one double layer of octahedra, of which the lower Mo and two in three of their O are held. Its cell has 54 O and 18 Mo, and one adsorbate on one side, which is 0.77 per nm².", "search": "The learned potential PET-MAD with D3 and another learned potential proposed poses from 208 starts and 48 further moves. DFT took a few steps in 8 trials, and went on to relax 4. The search was for the whole molecule, and didn't look for its reactions, whose products may lie much lower. Starts were put in contact, so a barrier may lie between the gas and a structure here.", "known_errors": "Against 25 measured energies of small molecules on bare MgO, TiO₂ and ZnO, r²SCAN+rVV10 passed our check. It missed them by 0.12 eV on average (20% of their mean), always binding too strongly, and changes between like cases by 0.08 eV (23%). The other methods' errors in the energies were 9% in rev-vdW-DF2, 17% in RPBE-D3, 24% in HSE06-D3 and 19% in ωB97M-V. None of those adsorbates had Cl or Hf, so this case counts as unchecked. In 76 adsorptions of molecules on silicon and, less often, its oxide and nitride, mostly weak ones, the mean differences from our values corrected to CCSD(T) were 8% (0.05 eV) for r²SCAN+rVV10, 10% for rev-vdW-DF2, 12% for ωB97M-V, 15% for RPBE-D3 and 17% for HSE06-D3. In 70 random cases, two searches that were at least as thorough as this one differed by over 0.05 eV in five (by up to 1.2 eV, or about 50%), and in a sixth only one of them found a minimum with the molecule whole. So a lower structure is missed in a few per cent or more. In 25 cases, 1.3 to 2 times the area moved the energy by 0.02 eV on average (1%), and 0.19 at most. In 27 cases on nine crystalline faces, a slab half as thick again moved it by 0.01 eV on average (1%) and 0.08 at most, but on rutile TiO₂(110) the thickness moved it by up to 0.3 eV (12%).", "notes": ["The face's indices are those of the setting Pbnm. The slab is one sheet, which is too thin for a step that removes Mo."], "adsorption_energy_eV": {"r²SCAN+rVV10": -0.62, "rev-vdW-DF2": -0.44, "RPBE-D3": -0.4, "HSE06-D3": -0.68, "ωB97M-V": -0.61}, "agreement": "The 5 functionals agree on the sign. They span 0.28 eV, or 45% of r²SCAN+rVV10's value.", "log10_of_the_desorption_rate_per_s": {"about": "Only an estimate, which takes the binding energy for the barrier. Its prefactor of 1e16 per second is assumed, and could be off by two or three powers of ten. Each 0.1 eV of error in the energy is about another, and r²SCAN+rVV10 mostly binds too strongly, so the true rate is probably higher, and may lie outside the range. A reaction may come first.", "150 °C": {"r²SCAN+rVV10": 9, "range_over_the_functionals": [8, 11]}, "300 °C": {"r²SCAN+rVV10": 11, "range_over_the_functionals": [10, 12]}}, "in_r²SCAN+rVV10": {"geometry": {"about": "A bond here is a distance within 0.4 Å of the sum of two covalent radii, or 0.3 Å with H.", "binding": "Its Hf is bonded to 1 O of the surface.", "bonds_to_the_surface": {"adsorbate Hf (which had bonds to 4 Cl) to surface O (which had bonds to 1 Mo)": {"ang": [2.36], "bond_index_ICOBI": [0.24]}}, "height_of_its_lowest_Cl_over_the_outermost_O_ang": 1.58, "its_most_changed_bonds_free_and_adsorbed_ang": {"Hf–Cl": [[2.3, 2.336], [2.3, 2.334], [2.3, 2.325], [2.3, 2.305]]}, "largest_move_in_the_slab_but_for_H_ang": {"O": 0.11}, "shortest_distance_to_its_periodic_images_ang": 7.77}, "parts_of_the_energy_eV": {"straining_the_slab": 0.08, "straining_the_adsorbate": 0.22, "joining_the_two_in_those_shapes": -0.92}, "rVV10's_term_within_the_whole_eV": -0.39, "bader_charges_e": {"net_on_the_adsorbate's_atoms": 0.06, "at_its_closest_bonds_before_and_after": {"adsorbate Hf (which had bonds to 4 Cl)": [2.39, 2.44], "surface O (which had bonds to 1 Mo)": [-0.7, -0.87]}}, "dipole_of_the_free_adsorbate_debye": 0.01, "shift_of_the_vacuum_level_on_adsorption_eV": 0.52, "vibrations": {"about": "Harmonic and unscaled. The slab is fixed but for atoms bonded to the adsorbate (unless 6.5 or more times as heavy as their partner), so some modes are partly the slab's. The zero-point change is with all of it fixed. The adsorbed list has only modes with over 12% of their kinetic energy on the adsorbate, so it may lack the Hf–O stretching against the surface, in which mostly the slab's lighter atom moves. Modes against the surface are rough, and those under 100 cm⁻¹ aren't listed.", "free_per_cm": [398, 396, 396, 383, 103, 103, 103, 103, 103], "adsorbed_per_cm": [384, 376, 369, 360, 126, 125, 125, 102, 100], "change_of_zero_point_energy_on_adsorption_eV": 0.02}, "structure": {"about": "In Å, from the slab's nearest atom, with z along the outward normal.", "cell_ang": [[11.036, 0.0, 0.0], [0.0, 11.71, 0.0], [0.0, 0.0, 27.0]], "adsorbate": ["Hf -0.63 -0.01 2.28", "Cl -1.69 -1.96 1.56", "Cl -1.64 1.98 1.56", "Cl -1.27 0.01 4.49", "Cl 1.68 -0.04 2.49"], "nearest_atoms_of_the_slab": ["O 0.00 0.00 0.00", "O 0.13 4.00 -0.03", "O 0.12 -3.96 -0.03", "O -3.67 -3.92 -0.03", "O -3.67 3.96 -0.02", "O -3.73 0.02 -0.02", "O 3.79 0.02 -0.02", "O 0.05 1.90 -1.87", "O 0.05 -1.99 -1.86", "O -3.63 -1.99 -1.88"]}}, "orbital_levels_from_the_vacuum_eV": {"about": "A thin slab's edges differ from a thick crystal's, and may be those of either face. An empty level within 1.2 eV of the vacuum is left out.", "r²SCAN+rVV10": {"clean_slab_over_the_whole_zone": {"highest_filled": -8.9, "lowest_empty": -6.58}, "free_adsorbate": {"highest_filled": -8.66, "lowest_empty": -2.77}, "clean_slab_on_the_mesh": {"highest_filled": -9.01, "lowest_empty": -6.4}, "with_the_adsorbate_on_the_mesh": {"highest_filled": -8.49, "lowest_empty": -6.91, "shares_of_those_on_the_adsorbate": [0.97, 0.0]}}, "HSE06": {"clean_slab_over_the_whole_zone": {"highest_filled": -9.62, "lowest_empty": -6.35}, "free_adsorbate": {"highest_filled": -9.29, "lowest_empty": -2.47}, "clean_slab_on_the_mesh": {"highest_filled": -9.74, "lowest_empty": -6.15}, "with_the_adsorbate_on_the_mesh": {"highest_filled": -9.1, "lowest_empty": -6.72, "shares_of_those_on_the_adsorbate": [0.97, 0.0]}}}, "runs_below": "They are those on the slab with its adsorbate, and any that ran out of memory. The references' had like inputs, and are left out with their warnings. The first steps were stopped after six on purpose, which the DFT code can call a failure.", "run_times": ["relaxations with a learned potential, and not DFT (77 atoms): 25 s on one shared H100.", "search for poses with the learned potential PET-MAD-S 1.6.0 and D3 (77 atoms): 1,255 s on 16 vCPUs (AMD EPYC).", "r²SCAN+rVV10 first steps from several poses in the DFT code, 2 runs (77 atoms): 624 to 681 s each on 8 vCPUs (AMD EPYC).", "r²SCAN+rVV10 relaxation, 4 runs (77 atoms): 68 to 468 s each on 8 vCPUs (AMD EPYC).", "r²SCAN+rVV10 forces at displaced structures, for vibrations, in the DFT code (77 atoms): 2,187 s on 8 vCPUs (AMD EPYC).", "r²SCAN+rVV10 single point, 2 runs (77 atoms): 414 to 533 s each on 8 vCPUs (AMD EPYC).", "rev-vdW-DF2 and RPBE single points (77 atoms): 99 s on 8 vCPUs (AMD EPYC).", "HSE06 single point (77 atoms): 25 s on one H200.", "ωB97M-V single point (77 atoms): 43 s on one H200."]}